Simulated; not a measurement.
{"material": "amorphous Sc₂O₃ on GaN", "family": "amorphous insulators on GaN and silicon carbide", "design": {"channel": "GaN", "host": "Sc", "guest": null, "share": 0.3, "nitrogen": 0}, "what": "one periodic stack of amorphous Sc₂O₃ and GaN(0001), with two interfaces", "formula": "Ga120Sc44H18N120O75", "method": "Quenched from the melt with the learned potential PET-MAD, and partly relaxed in r²SCAN with the channel's inner planes held. The barriers use this stack's line-up, HSE06 edges for the channel, and dielectric-dependent PBE0 edges for the vibrating glass. The channel is two mirrored halves, whose backs are capped with hydrogen and face each other across a gap.", "check_against_measurements": {"summary": "Barriers for holes were compared with 18 photoemission values from three groups, mostly of simple oxides on GaN. A change of insulator within one group's values was 0.63 eV off, against 1.03 eV for predicting no change, but among the metal oxides alone it was hardly better than predicting no change. Barriers for electrons failed the same check (1.6 eV off, no better than no change), and oxynitrides, the interface's own dipole and the other properties are unchecked.", "properties": {"barrier for holes": {"bar": "missed, with an error in a change of 0.63 eV, where 0.5 was allowed and predicting no change gives 1.03", "least_change_taken_as_resolved": "0.65 eV"}}, "failed": {"barrier for electrons": "an error in a change of 1.63 eV, against a bar of 0.50 and 1.60 for predicting no change"}}, "caveats": ["The hybrid's gaps of these glasses can miss those of real films by about 2 eV either way. Silica's is 9.9 eV against a measured 8.9 (Afanas'ev and Stesmans, 2000), and MgO's barriers on GaN are 2.3 eV for holes and 0.1 for electrons, against a measured 1.2 and 2.8 (Supardan and colleagues, 2019)."], "caution": "Some of these results are doubtful; see the notes after them.", "quench_ps": 13.8, "barriers_ev": {"electrons": 1.422, "holes": 1.201}, "r2scan_gap_at_one_k_point_ev": 2.221, "largest_force_left_ev_angstrom": 0.101, "structure_from_learned_potential": {"lattice_angstrom": [[9.567, 5.524, 0.0], [-9.567, 5.524, 0.0], [0.0, 0.0, 46.896]], "sites_fractional": [["Ga", 0.0034, 0.5033, 0.5982], ["Ga", 0.1694, 0.835, 0.5976], ["Ga", 0.0009, 0.0022, 0.5977], ["Ga", 0.1696, 0.337, 0.5985], ["Ga", 0.3363, 0.6679, 0.5993], ["Ga", 0.3376, 0.1704, 0.5967], ["Ga", 0.5028, 0.5044, 0.5994], ["Ga", 0.67, 0.8361, 0.5992], ["Ga", 0.5018, 0.0013, 0.5979], ["Ga", 0.6717, 0.3365, 0.5973], ["Ga", 0.8349, 0.6695, 0.5995], ["Ga", 0.8355, 0.1695, 0.5981], ["N", 0.1699, 0.6687, 0.5847], ["N", 0.3355, 0.0014, 0.5841], ["N", 0.1684, 0.1695, 0.5846], ["N", 0.3357, 0.5023, 0.585], ["N", 0.5024, 0.8331, 0.5849], ["N", 0.5046, 0.3374, 0.5843], ["N", 0.6698, 0.6702, 0.5852], ["N", 0.8355, 0.0033, 0.5845], ["N", 0.6687, 0.1679, 0.5844], ["N", 0.8374, 0.5051, 0.5847], ["N", 0.0023, 0.8358, 0.5848], ["N", 0.0015, 0.3359, 0.5846], ["Ga", 0.1673, 0.6667, 0.5431], ["Ga", 0.3337, 1.0, 0.5427], ["Ga", 0.1667, 0.1672, 0.543], ["Ga", 0.3339, 0.5004, 0.5433], ["Ga", 0.5003, 0.8328, 0.5433], ["Ga", 0.5009, 0.3344, 0.5429], ["Ga", 0.6671, 0.667, 0.5435], ["Ga", 0.8333, 0.0002, 0.543], ["Ga", 0.6669, 0.1667, 0.5429], ["Ga", 0.8341, 0.5011, 0.5431], ["Ga", 0.0, 0.8333, 0.5431], ["Ga", 0.0002, 0.3337, 0.5431], ["N", 0.0, 0.5, 0.5293], ["N", 0.1667, 0.8333, 0.5293], ["N", 0.0, 0.0, 0.5293], ["N", 0.1667, 0.3333, 0.5293], ["N", 0.3333, 0.6667, 0.5293], ["N", 0.3333, 0.1667, 0.5293], ["N", 0.5, 0.5, 0.5293], ["N", 0.6667, 0.8333, 0.5293], ["N", 0.5, 0.0, 0.5293], ["N", 0.6667, 0.3333, 0.5293], ["N", 0.8333, 0.6667, 0.5293], ["N", 0.8333, 0.1667, 0.5293], ["Ga", 0.0, 0.5, 0.4875], ["Ga", 0.1667, 0.8333, 0.4875], ["Ga", 0.0, 0.0, 0.4875], ["Ga", 0.1667, 0.3333, 0.4875], ["Ga", 0.3333, 0.6667, 0.4875], ["Ga", 0.3333, 0.1667, 0.4875], ["Ga", 0.5, 0.5, 0.4875], ["Ga", 0.6667, 0.8333, 0.4875], ["Ga", 0.5, 0.0, 0.4875], ["Ga", 0.6667, 0.3333, 0.4875], ["Ga", 0.8333, 0.6667, 0.4875], ["Ga", 0.8333, 0.1667, 0.4875], ["N", 0.1667, 0.6667, 0.4739], ["N", 0.3333, 1.0, 0.4739], ["N", 0.1667, 0.1667, 0.4739], ["N", 0.3333, 0.5, 0.4739], ["N", 0.5, 0.8333, 0.4739], ["N", 0.5, 0.3333, 0.4739], ["N", 0.6667, 0.6667, 0.4739], ["N", 0.8333, 1.0, 0.4739], ["N", 0.6667, 0.1667, 0.4739], ["N", 0.8333, 0.5, 0.4739], ["N", 0.0, 0.8333, 0.4739], ["N", 1.0, 0.3333, 0.4739], ["Ga", 0.1667, 0.6667, 0.4321], ["Ga", 0.3333, 1.0, 0.4321], ["Ga", 0.1667, 0.1667, 0.4321], ["Ga", 0.3333, 0.5, 0.4321], ["Ga", 0.5, 0.8333, 0.4321], ["Ga", 0.5, 0.3333, 0.4321], ["Ga", 0.6667, 0.6667, 0.4321], ["Ga", 0.8333, 1.0, 0.4321], ["Ga", 0.6667, 0.1667, 0.4321], ["Ga", 0.8333, 0.5, 0.4321], ["Ga", 0.0, 0.8333, 0.4321], ["Ga", 1.0, 0.3333, 0.4321], ["N", 0.0, 0.5, 0.4185], ["N", 0.1667, 0.8333, 0.4185], ["N", 0.0, 0.0, 0.4185], ["N", 0.1667, 0.3333, 0.4185], ["N", 0.3333, 0.6667, 0.4185], ["N", 0.3333, 0.1667, 0.4185], ["N", 0.5, 0.5, 0.4185], ["N", 0.6667, 0.8333, 0.4185], ["N", 0.5, 0.0, 0.4185], ["N", 0.6667, 0.3333, 0.4185], ["N", 0.8333, 0.6667, 0.4185], ["N", 0.8333, 0.1667, 0.4185], ["Ga", 0.0, 0.5, 0.3768], ["Ga", 0.1667, 0.8333, 0.3768], ["Ga", 0.0, 0.0, 0.3768], ["Ga", 0.1667, 0.3333, 0.3768], ["Ga", 0.3333, 0.6667, 0.3768], ["Ga", 0.3333, 0.1667, 0.3768], ["Ga", 0.5, 0.5, 0.3768], ["Ga", 0.6667, 0.8333, 0.3768], ["Ga", 0.5, 0.0, 0.3768], ["Ga", 0.6667, 0.3333, 0.3768], ["Ga", 0.8333, 0.6667, 0.3768], ["Ga", 0.8333, 0.1667, 0.3768], ["N", 0.1667, 0.6667, 0.3631], ["N", 0.3333, 1.0, 0.3631], ["N", 0.1667, 0.1667, 0.3631], ["N", 0.3333, 0.5, 0.3631], ["N", 0.5, 0.8333, 0.3631], ["N", 0.5, 0.3333, 0.3631], ["N", 0.6667, 0.6667, 0.3631], ["N", 0.8333, 1.0, 0.3631], ["N", 0.6667, 0.1667, 0.3631], ["N", 0.8333, 0.5, 0.3631], ["N", 0.0, 0.8333, 0.3631], ["N", 1.0, 0.3333, 0.3631], ["H", 0.3333, 1.0, 0.3414], ["H", 0.1667, 0.1667, 0.3414], ["H", 0.3333, 0.5, 0.3414], ["H", 0.5, 0.8333, 0.3414], ["H", 0.6667, 0.6667, 0.3414], ["H", 0.6667, 0.1667, 0.3414], ["H", 0.8333, 0.5, 0.3414], ["H", 0.0, 0.8333, 0.3414], ["H", 1.0, 0.3333, 0.3414], ["Ga", 0.0058, 0.5061, 0.0011], ["Ga", 0.1651, 0.8375, 0.9992], ["Ga", 0.9995, 0.0036, 0.0021], ["Ga", 0.1631, 0.3322, 0.9987], ["Ga", 0.3371, 0.6771, 0.9971], ["Ga", 0.3351, 0.1701, 0.9986], ["Ga", 0.5015, 0.5042, 0.0066], ["Ga", 0.6695, 0.8456, 0.9979], ["Ga", 0.5009, 0.0097, 0.0003], ["Ga", 0.6765, 0.3431, 0.9992], ["Ga", 0.8375, 0.6731, 0.9997], ["Ga", 0.833, 0.1727, 0.0033], ["N", 0.1721, 0.6728, 0.0134], ["N", 0.3327, 0.0054, 0.0137], ["N", 0.171, 0.1717, 0.0137], ["N", 0.3324, 0.5045, 0.0114], ["N", 0.5027, 0.8408, 0.013], ["N", 0.5037, 0.3374, 0.0131], ["N", 0.668, 0.6746, 0.0125], ["N", 0.8325, 0.0042, 0.0148], ["N", 0.6651, 0.1745, 0.0149], ["N", 0.8381, 0.5077, 0.0141], ["N", 0.0004, 0.8367, 0.0146], ["N", 0.0041, 0.3388, 0.0148], ["Ga", 0.1679, 0.668, 0.0549], ["Ga", 0.333, 0.0004, 0.055], ["Ga", 0.1677, 0.1675, 0.0551], ["Ga", 0.3308, 0.5007, 0.0552], ["Ga", 0.5005, 0.8343, 0.0546], ["Ga", 0.5004, 0.3315, 0.0556], ["Ga", 0.6692, 0.67, 0.0556], ["Ga", 0.8329, 0.0, 0.0559], ["Ga", 0.6658, 0.1673, 0.0559], ["Ga", 0.834, 0.5007, 0.0554], ["Ga", 0.0008, 0.8335, 0.0556], ["Ga", 0.0009, 0.3342, 0.0558], ["N", 0.0, 0.5, 0.069], ["N", 0.1667, 0.8333, 0.069], ["N", 0.0, 0.0, 0.069], ["N", 0.1667, 0.3333, 0.069], ["N", 0.3333, 0.6667, 0.069], ["N", 0.3333, 0.1667, 0.069], ["N", 0.5, 0.5, 0.069], ["N", 0.6667, 0.8333, 0.069], ["N", 0.5, 0.0, 0.069], ["N", 0.6667, 0.3333, 0.069], ["N", 0.8333, 0.6667, 0.069], ["N", 0.8333, 0.1667, 0.069], ["Ga", 0.0, 0.5, 0.1108], ["Ga", 0.1667, 0.8333, 0.1108], ["Ga", 0.0, 0.0, 0.1108], ["Ga", 0.1667, 0.3333, 0.1108], ["Ga", 0.3333, 0.6667, 0.1108], ["Ga", 0.3333, 0.1667, 0.1108], ["Ga", 0.5, 0.5, 0.1108], ["Ga", 0.6667, 0.8333, 0.1108], ["Ga", 0.5, 0.0, 0.1108], ["Ga", 0.6667, 0.3333, 0.1108], ["Ga", 0.8333, 0.6667, 0.1108], ["Ga", 0.8333, 0.1667, 0.1108], ["N", 0.1667, 0.6667, 0.1244], ["N", 0.3333, 1.0, 0.1244], ["N", 0.1667, 0.1667, 0.1244], ["N", 0.3333, 0.5, 0.1244], ["N", 0.5, 0.8333, 0.1244], ["N", 0.5, 0.3333, 0.1244], ["N", 0.6667, 0.6667, 0.1244], ["N", 0.8333, 1.0, 0.1244], ["N", 0.6667, 0.1667, 0.1244], ["N", 0.8333, 0.5, 0.1244], ["N", 0.0, 0.8333, 0.1244], ["N", 1.0, 0.3333, 0.1244], ["Ga", 0.1667, 0.6667, 0.1661], ["Ga", 0.3333, 1.0, 0.1661], ["Ga", 0.1667, 0.1667, 0.1661], ["Ga", 0.3333, 0.5, 0.1661], ["Ga", 0.5, 0.8333, 0.1661], ["Ga", 0.5, 0.3333, 0.1661], ["Ga", 0.6667, 0.6667, 0.1661], ["Ga", 0.8333, 1.0, 0.1661], ["Ga", 0.6667, 0.1667, 0.1661], ["Ga", 0.8333, 0.5, 0.1661], ["Ga", 0.0, 0.8333, 0.1661], ["Ga", 1.0, 0.3333, 0.1661], ["N", 0.0, 0.5, 0.1798], ["N", 0.1667, 0.8333, 0.1798], ["N", 0.0, 0.0, 0.1798], ["N", 0.1667, 0.3333, 0.1798], ["N", 0.3333, 0.6667, 0.1798], ["N", 0.3333, 0.1667, 0.1798], ["N", 0.5, 0.5, 0.1798], ["N", 0.6667, 0.8333, 0.1798], ["N", 0.5, 0.0, 0.1798], ["N", 0.6667, 0.3333, 0.1798], ["N", 0.8333, 0.6667, 0.1798], ["N", 0.8333, 0.1667, 0.1798], ["Ga", 0.0, 0.5, 0.2215], ["Ga", 0.1667, 0.8333, 0.2215], ["Ga", 0.0, 0.0, 0.2215], ["Ga", 0.1667, 0.3333, 0.2215], ["Ga", 0.3333, 0.6667, 0.2215], ["Ga", 0.3333, 0.1667, 0.2215], ["Ga", 0.5, 0.5, 0.2215], ["Ga", 0.6667, 0.8333, 0.2215], ["Ga", 0.5, 0.0, 0.2215], ["Ga", 0.6667, 0.3333, 0.2215], ["Ga", 0.8333, 0.6667, 0.2215], ["Ga", 0.8333, 0.1667, 0.2215], ["N", 0.1667, 0.6667, 0.2352], ["N", 0.3333, 1.0, 0.2352], ["N", 0.1667, 0.1667, 0.2352], ["N", 0.3333, 0.5, 0.2352], ["N", 0.5, 0.8333, 0.2352], ["N", 0.5, 0.3333, 0.2352], ["N", 0.6667, 0.6667, 0.2352], ["N", 0.8333, 1.0, 0.2352], ["N", 0.6667, 0.1667, 0.2352], ["N", 0.8333, 0.5, 0.2352], ["N", 0.0, 0.8333, 0.2352], ["N", 1.0, 0.3333, 0.2352], ["H", 0.3333, 1.0, 0.2569], ["H", 0.1667, 0.1667, 0.2569], ["H", 0.3333, 0.5, 0.2569], ["H", 0.5, 0.8333, 0.2569], ["H", 0.6667, 0.6667, 0.2569], ["H", 0.6667, 0.1667, 0.2569], ["H", 0.8333, 0.5, 0.2569], ["H", 0.0, 0.8333, 0.2569], ["H", 1.0, 0.3333, 0.2569], ["Sc", 0.7881, 0.0865, 0.8248], ["O", 0.0027, 0.3309, 0.6859], ["Sc", 0.6379, 0.6909, 0.8254], ["Sc", 0.8997, 0.7227, 0.7679], ["O", 0.5841, 0.5601, 0.8587], ["O", 0.4013, 0.7886, 0.7803], ["Sc", 0.1832, 0.0215, 0.6574], ["Sc", 0.2075, 0.9836, 0.8197], ["Sc", 0.2245, 0.2777, 0.7179], ["O", 0.4938, 0.3172, 0.7982], ["O", 0.3765, 0.5595, 0.903], ["O", 0.9382, 0.1657, 0.792], ["O", 0.3229, 0.6639, 0.6389], ["O", 0.0883, 0.8145, 0.7933], ["Sc", 0.8292, 0.8282, 0.6641], ["O", 0.9905, 0.0014, 0.9636], ["Sc", 0.4758, 0.0121, 0.8813], ["O", 0.3379, 0.931, 0.7393], ["O", 0.8835, 0.8873, 0.7534], ["O", 0.6891, 0.3775, 0.9599], ["O", 0.9988, 0.5073, 0.6381], ["O", 0.8742, 0.5046, 0.6906], ["O", 0.1527, 0.3393, 0.6377], ["O", 0.2091, 0.4107, 0.7873], ["O", 0.5505, 0.196, 0.7415], ["O", 0.0416, 0.226, 0.7396], ["Sc", 0.0255, 0.3499, 0.7703], ["O", 0.1672, 0.6584, 0.6854], ["Sc", 0.8568, 0.8441, 0.9374], ["O", 0.5044, 0.8929, 0.6882], ["O", 0.0036, 0.0075, 0.6379], ["Sc", 0.531, 0.9956, 0.7693], ["O", 0.8523, 0.1361, 0.9148], ["Sc", 0.4947, 0.046, 0.7088], ["O", 0.8343, 0.0199, 0.689], ["Sc", 0.9716, 0.3148, 0.9408], ["Sc", 0.6729, 0.0388, 0.938], ["O", 0.5057, 0.4956, 0.638], ["Sc", 0.3789, 0.1766, 0.763], ["O", 0.0875, 0.9666, 0.8542], ["Sc", 0.3154, 0.3449, 0.8107], ["O", 0.2001, 0.1358, 0.7963], ["O", 0.3785, 0.0465, 0.8472], ["Sc", 0.0094, 0.1742, 0.6611], ["O", 0.5088, 0.886, 0.9111], ["Sc", 0.8102, 0.2326, 0.8846], ["O", 0.0246, 0.9799, 0.9101], ["O", 0.3164, 0.9953, 0.6859], ["O", 0.3185, 0.4708, 0.697], ["Sc", 0.1613, 0.9199, 0.7169], ["O", 0.3624, 0.7071, 0.9583], ["O", 0.1607, 0.1585, 0.6838], ["Sc", 0.5356, 0.1681, 0.8209], ["Sc", 0.2186, 0.7793, 0.7677], ["Sc", 0.53, 0.2545, 0.9356], ["O", 0.5481, 0.6633, 0.7455], ["Sc", 0.7103, 0.8495, 0.7283], ["O", 0.4692, 0.5586, 0.801], ["Sc", 0.6646, 0.9974, 0.6602], ["O", 0.8128, 0.1882, 0.9653], ["O", 0.656, 0.1397, 0.8538], ["O", 0.3442, 0.1897, 0.9586], ["O", 0.6884, 0.724, 0.6956], ["O", 0.0203, 0.8488, 0.6837], ["Sc", 0.0387, 0.5532, 0.7193], ["Sc", 0.3638, 0.6, 0.7695], ["Sc", 0.8391, 0.3461, 0.6605], ["O", 0.2589, 0.3026, 0.85], ["O", 0.7499, 0.6481, 0.7977], ["Sc", 0.0835, 0.8643, 0.8903], ["O", 0.1328, 0.3019, 0.9598], ["Sc", 0.7065, 0.379, 0.7206], ["O", 0.2799, 0.9168, 0.9019], ["O", 0.9311, 0.1838, 0.8578], ["O", 0.8413, 0.6804, 0.9605], ["Sc", 0.0312, 0.0793, 0.7691], ["O", 0.887, 0.3626, 0.7395], ["O", 0.7074, 0.8884, 0.8281], ["O", 0.1708, 0.8396, 0.9607], ["O", 0.1732, 0.8378, 0.6377], ["O", 0.8527, 0.6896, 0.639], ["O", 0.7407, 0.5393, 0.7462], ["Sc", 0.0827, 0.143, 0.8707], ["O", 0.3849, 0.0353, 0.7914], ["Sc", 0.5852, 0.5023, 0.7737], ["O", 0.6732, 0.0107, 0.7382], ["Sc", 0.8795, 0.5369, 0.9383], ["O", 0.8981, 0.4025, 0.9102], ["Sc", 0.3828, 0.4104, 0.8851], ["O", 0.6862, 0.7343, 0.9121], ["O", 0.1928, 0.0902, 0.7398], ["Sc", 0.5138, 0.3423, 0.6537], ["Sc", 0.6974, 0.588, 0.8923], ["O", 0.6811, 0.8665, 0.9583], ["O", 0.6959, 0.8591, 0.6384], ["O", 0.5465, 0.4022, 0.9083], ["O", 0.9084, 0.6795, 0.9037], ["Sc", 0.0015, 0.6723, 0.6614], ["Sc", 0.5011, 0.7128, 0.9262], ["O", 0.2097, 0.2475, 0.9035], ["Sc", 0.1557, 0.1456, 0.9403], ["O", 0.8339, 0.173, 0.6386], ["Sc", 0.3395, 0.8317, 0.661], ["O", 0.6802, 0.3388, 0.637], ["O", 0.5586, 0.388, 0.6952], ["O", 0.6584, 0.1208, 0.798], ["O", 0.052, 0.7302, 0.7382], ["O", 0.6051, 0.1596, 0.9094], ["O", 0.6982, 0.1967, 0.6915], ["O", 0.0026, 0.4963, 0.962], ["O", 0.5016, 0.9817, 0.6367], ["O", 0.1649, 0.5741, 0.7544], ["Sc", 0.8486, 0.1828, 0.7165], ["O", 0.4056, 0.3734, 0.7456], ["Sc", 0.2031, 0.5004, 0.665], ["Sc", 0.3315, 0.8627, 0.9402], ["Sc", 0.5196, 0.5402, 0.709], ["O", 0.4998, 0.0295, 0.9608], ["O", 0.3448, 0.1722, 0.6361]]}, "structure_after_r2scan": {"lattice_angstrom": [[9.567, 5.524, 0.0], [-9.567, 5.524, 0.0], [0.0, 0.0, 46.896]], "sites_fractional": [["Ga", 0.0002, 0.4976, 0.5983], ["Ga", 0.1663, 0.829, 0.5976], ["Ga", 0.9985, 0.9967, 0.5977], ["Ga", 0.1666, 0.3317, 0.5984], ["Ga", 0.3332, 0.6619, 0.5991], ["Ga", 0.334, 0.164, 0.5967], ["Ga", 0.5001, 0.4983, 0.5999], ["Ga", 0.6674, 0.8307, 0.5988], ["Ga", 0.4987, 0.9955, 0.5978], ["Ga", 0.6689, 0.331, 0.5974], ["Ga", 0.8325, 0.6645, 0.5994], ["Ga", 0.8328, 0.1642, 0.5979], ["N", 0.1671, 0.6632, 0.5846], ["N", 0.3326, 0.9957, 0.5841], ["N", 0.1659, 0.1646, 0.5846], ["N", 0.3337, 0.4969, 0.585], ["N", 0.4998, 0.8278, 0.5848], ["N", 0.5017, 0.3319, 0.5845], ["N", 0.6669, 0.6645, 0.5853], ["N", 0.8334, 0.9984, 0.5845], ["N", 0.666, 0.1627, 0.5844], ["N", 0.8344, 0.4999, 0.5847], ["N", 0.9998, 0.8308, 0.5847], ["N", 0.9989, 0.3311, 0.5845], ["Ga", 0.167, 0.6661, 0.5431], ["Ga", 0.3334, 0.9993, 0.5427], ["Ga", 0.1664, 0.1667, 0.543], ["Ga", 0.3337, 0.4999, 0.5434], ["Ga", 0.5, 0.8322, 0.5433], ["Ga", 0.5005, 0.3339, 0.5431], ["Ga", 0.6666, 0.6663, 0.5436], ["Ga", 0.8332, 0.9998, 0.543], ["Ga", 0.6666, 0.1661, 0.5429], ["Ga", 0.8338, 0.5006, 0.5432], ["Ga", 0.9998, 0.8328, 0.5431], ["Ga", 0.9999, 0.3332, 0.543], ["N", 0.0, 0.5, 0.5293], ["N", 0.1667, 0.8333, 0.5293], ["N", 0.0, 0.0, 0.5293], ["N", 0.1667, 0.3333, 0.5293], ["N", 0.3333, 0.6667, 0.5293], ["N", 0.3333, 0.1667, 0.5293], ["N", 0.5, 0.5, 0.5293], ["N", 0.6667, 0.8333, 0.5293], ["N", 0.5, 0.0, 0.5293], ["N", 0.6667, 0.3333, 0.5293], ["N", 0.8333, 0.6667, 0.5293], ["N", 0.8333, 0.1667, 0.5293], ["Ga", 0.0, 0.5, 0.4875], ["Ga", 0.1667, 0.8333, 0.4875], ["Ga", 0.0, 0.0, 0.4875], ["Ga", 0.1667, 0.3333, 0.4875], ["Ga", 0.3333, 0.6667, 0.4875], ["Ga", 0.3333, 0.1667, 0.4875], ["Ga", 0.5, 0.5, 0.4875], ["Ga", 0.6667, 0.8333, 0.4875], ["Ga", 0.5, 0.0, 0.4875], ["Ga", 0.6667, 0.3333, 0.4875], ["Ga", 0.8333, 0.6667, 0.4875], ["Ga", 0.8333, 0.1667, 0.4875], ["N", 0.1667, 0.6667, 0.4739], ["N", 0.3333, 1.0, 0.4739], ["N", 0.1667, 0.1667, 0.4739], ["N", 0.3333, 0.5, 0.4739], ["N", 0.5, 0.8333, 0.4739], ["N", 0.5, 0.3333, 0.4739], ["N", 0.6667, 0.6667, 0.4739], ["N", 0.8333, 1.0, 0.4739], ["N", 0.6667, 0.1667, 0.4739], ["N", 0.8333, 0.5, 0.4739], ["N", 0.0, 0.8333, 0.4739], ["N", 1.0, 0.3333, 0.4739], ["Ga", 0.1667, 0.6667, 0.4321], ["Ga", 0.3333, 1.0, 0.4321], ["Ga", 0.1667, 0.1667, 0.4321], ["Ga", 0.3333, 0.5, 0.4321], ["Ga", 0.5, 0.8333, 0.4321], ["Ga", 0.5, 0.3333, 0.4321], ["Ga", 0.6667, 0.6667, 0.4321], ["Ga", 0.8333, 1.0, 0.4321], ["Ga", 0.6667, 0.1667, 0.4321], ["Ga", 0.8333, 0.5, 0.4321], ["Ga", 0.0, 0.8333, 0.4321], ["Ga", 1.0, 0.3333, 0.4321], ["N", 0.0, 0.5, 0.4185], ["N", 0.1667, 0.8333, 0.4185], ["N", 0.0, 0.0, 0.4185], ["N", 0.1667, 0.3333, 0.4185], ["N", 0.3333, 0.6667, 0.4185], ["N", 0.3333, 0.1667, 0.4185], ["N", 0.5, 0.5, 0.4185], ["N", 0.6667, 0.8333, 0.4185], ["N", 0.5, 0.0, 0.4185], ["N", 0.6667, 0.3333, 0.4185], ["N", 0.8333, 0.6667, 0.4185], ["N", 0.8333, 0.1667, 0.4185], ["Ga", 0.0, 0.5, 0.3768], ["Ga", 0.1667, 0.8333, 0.3768], ["Ga", 0.0, 0.0, 0.3768], ["Ga", 0.1667, 0.3333, 0.3768], ["Ga", 0.3333, 0.6667, 0.3768], ["Ga", 0.3333, 0.1667, 0.3768], ["Ga", 0.5, 0.5, 0.3768], ["Ga", 0.6667, 0.8333, 0.3768], ["Ga", 0.5, 0.0, 0.3768], ["Ga", 0.6667, 0.3333, 0.3768], ["Ga", 0.8333, 0.6667, 0.3768], ["Ga", 0.8333, 0.1667, 0.3768], ["N", 0.1667, 0.6667, 0.3631], ["N", 0.3333, 1.0, 0.3631], ["N", 0.1667, 0.1667, 0.3631], ["N", 0.3333, 0.5, 0.3631], ["N", 0.5, 0.8333, 0.3631], ["N", 0.5, 0.3333, 0.3631], ["N", 0.6667, 0.6667, 0.3631], ["N", 0.8333, 1.0, 0.3631], ["N", 0.6667, 0.1667, 0.3631], ["N", 0.8333, 0.5, 0.3631], ["N", 0.0, 0.8333, 0.3631], ["N", 1.0, 0.3333, 0.3631], ["H", 0.3333, 1.0, 0.3414], ["H", 0.1667, 0.1667, 0.3414], ["H", 0.3333, 0.5, 0.3414], ["H", 0.5, 0.8333, 0.3414], ["H", 0.6667, 0.6667, 0.3414], ["H", 0.6667, 0.1667, 0.3414], ["H", 0.8333, 0.5, 0.3414], ["H", 0.0, 0.8333, 0.3414], ["H", 1.0, 0.3333, 0.3414], ["Ga", 0.0038, 0.502, 0.0005], ["Ga", 0.1633, 0.8336, 0.9993], ["Ga", 0.997, 0.9997, 0.002], ["Ga", 0.1603, 0.3276, 0.9984], ["Ga", 0.3352, 0.673, 0.9973], ["Ga", 0.3325, 0.1662, 0.9986], ["Ga", 0.4998, 0.5014, 0.0064], ["Ga", 0.6674, 0.8417, 0.9979], ["Ga", 0.4986, 0.006, 0.0001], ["Ga", 0.6738, 0.3397, 0.9989], ["Ga", 0.8364, 0.6696, 0.9993], ["Ga", 0.8303, 0.1691, 0.0029], ["N", 0.1698, 0.6686, 0.0134], ["N", 0.3309, 0.002, 0.0137], ["N", 0.1687, 0.1679, 0.0136], ["N", 0.3302, 0.5004, 0.0115], ["N", 0.5009, 0.8378, 0.0129], ["N", 0.5016, 0.3344, 0.0129], ["N", 0.667, 0.6716, 0.0125], ["N", 0.8307, 0.0014, 0.0147], ["N", 0.6629, 0.1715, 0.0147], ["N", 0.8363, 0.504, 0.0137], ["N", 0.9987, 0.8332, 0.0145], ["N", 0.0015, 0.3349, 0.0145], ["Ga", 0.1673, 0.6673, 0.0548], ["Ga", 0.3327, 0.9999, 0.055], ["Ga", 0.1674, 0.167, 0.0551], ["Ga", 0.3304, 0.5002, 0.0551], ["Ga", 0.5003, 0.8341, 0.0546], ["Ga", 0.5002, 0.3311, 0.0555], ["Ga", 0.6691, 0.6698, 0.0554], ["Ga", 0.8327, 0.9998, 0.0557], ["Ga", 0.6655, 0.167, 0.0557], ["Ga", 0.8339, 0.5005, 0.0551], ["Ga", 0.0005, 0.8331, 0.0555], ["Ga", 0.0005, 0.3339, 0.0556], ["N", 0.0, 0.5, 0.069], ["N", 0.1667, 0.8333, 0.069], ["N", 0.0, 0.0, 0.069], ["N", 0.1667, 0.3333, 0.069], ["N", 0.3333, 0.6667, 0.069], ["N", 0.3333, 0.1667, 0.069], ["N", 0.5, 0.5, 0.069], ["N", 0.6667, 0.8333, 0.069], ["N", 0.5, 0.0, 0.069], ["N", 0.6667, 0.3333, 0.069], ["N", 0.8333, 0.6667, 0.069], ["N", 0.8333, 0.1667, 0.069], ["Ga", 0.0, 0.5, 0.1108], ["Ga", 0.1667, 0.8333, 0.1108], ["Ga", 0.0, 0.0, 0.1108], ["Ga", 0.1667, 0.3333, 0.1108], ["Ga", 0.3333, 0.6667, 0.1108], ["Ga", 0.3333, 0.1667, 0.1108], ["Ga", 0.5, 0.5, 0.1108], ["Ga", 0.6667, 0.8333, 0.1108], ["Ga", 0.5, 0.0, 0.1108], ["Ga", 0.6667, 0.3333, 0.1108], ["Ga", 0.8333, 0.6667, 0.1108], ["Ga", 0.8333, 0.1667, 0.1108], ["N", 0.1667, 0.6667, 0.1244], ["N", 0.3333, 1.0, 0.1244], ["N", 0.1667, 0.1667, 0.1244], ["N", 0.3333, 0.5, 0.1244], ["N", 0.5, 0.8333, 0.1244], ["N", 0.5, 0.3333, 0.1244], ["N", 0.6667, 0.6667, 0.1244], ["N", 0.8333, 1.0, 0.1244], ["N", 0.6667, 0.1667, 0.1244], ["N", 0.8333, 0.5, 0.1244], ["N", 0.0, 0.8333, 0.1244], ["N", 1.0, 0.3333, 0.1244], ["Ga", 0.1667, 0.6667, 0.1661], ["Ga", 0.3333, 1.0, 0.1661], ["Ga", 0.1667, 0.1667, 0.1661], ["Ga", 0.3333, 0.5, 0.1661], ["Ga", 0.5, 0.8333, 0.1661], ["Ga", 0.5, 0.3333, 0.1661], ["Ga", 0.6667, 0.6667, 0.1661], ["Ga", 0.8333, 1.0, 0.1661], ["Ga", 0.6667, 0.1667, 0.1661], ["Ga", 0.8333, 0.5, 0.1661], ["Ga", 0.0, 0.8333, 0.1661], ["Ga", 1.0, 0.3333, 0.1661], ["N", 0.0, 0.5, 0.1798], ["N", 0.1667, 0.8333, 0.1798], ["N", 0.0, 0.0, 0.1798], ["N", 0.1667, 0.3333, 0.1798], ["N", 0.3333, 0.6667, 0.1798], ["N", 0.3333, 0.1667, 0.1798], ["N", 0.5, 0.5, 0.1798], ["N", 0.6667, 0.8333, 0.1798], ["N", 0.5, 0.0, 0.1798], ["N", 0.6667, 0.3333, 0.1798], ["N", 0.8333, 0.6667, 0.1798], ["N", 0.8333, 0.1667, 0.1798], ["Ga", 0.0, 0.5, 0.2215], ["Ga", 0.1667, 0.8333, 0.2215], ["Ga", 0.0, 0.0, 0.2215], ["Ga", 0.1667, 0.3333, 0.2215], ["Ga", 0.3333, 0.6667, 0.2215], ["Ga", 0.3333, 0.1667, 0.2215], ["Ga", 0.5, 0.5, 0.2215], ["Ga", 0.6667, 0.8333, 0.2215], ["Ga", 0.5, 0.0, 0.2215], ["Ga", 0.6667, 0.3333, 0.2215], ["Ga", 0.8333, 0.6667, 0.2215], ["Ga", 0.8333, 0.1667, 0.2215], ["N", 0.1667, 0.6667, 0.2352], ["N", 0.3333, 1.0, 0.2352], ["N", 0.1667, 0.1667, 0.2352], ["N", 0.3333, 0.5, 0.2352], ["N", 0.5, 0.8333, 0.2352], ["N", 0.5, 0.3333, 0.2352], ["N", 0.6667, 0.6667, 0.2352], ["N", 0.8333, 1.0, 0.2352], ["N", 0.6667, 0.1667, 0.2352], ["N", 0.8333, 0.5, 0.2352], ["N", 0.0, 0.8333, 0.2352], ["N", 1.0, 0.3333, 0.2352], ["H", 0.3333, 1.0, 0.2569], ["H", 0.1667, 0.1667, 0.2569], ["H", 0.3333, 0.5, 0.2569], ["H", 0.5, 0.8333, 0.2569], ["H", 0.6667, 0.6667, 0.2569], ["H", 0.6667, 0.1667, 0.2569], ["H", 0.8333, 0.5, 0.2569], ["H", 0.0, 0.8333, 0.2569], ["H", 1.0, 0.3333, 0.2569], ["Sc", 0.7781, 0.062, 0.8245], ["O", 0.9966, 0.3184, 0.6859], ["Sc", 0.6245, 0.6649, 0.8248], ["Sc", 0.89, 0.6947, 0.7685], ["O", 0.5737, 0.5395, 0.8587], ["O", 0.3923, 0.7599, 0.7794], ["Sc", 0.1775, 0.007, 0.6579], ["Sc", 0.1967, 0.9566, 0.8195], ["Sc", 0.2176, 0.2564, 0.7183], ["O", 0.4827, 0.288, 0.7981], ["O", 0.3714, 0.5464, 0.902], ["O", 0.9267, 0.1389, 0.7913], ["O", 0.315, 0.6495, 0.6386], ["O", 0.078, 0.7844, 0.7937], ["Sc", 0.8241, 0.8173, 0.6642], ["O", 0.9858, 0.9905, 0.9636], ["Sc", 0.4684, 0.9948, 0.8812], ["O", 0.3297, 0.9031, 0.7389], ["O", 0.8736, 0.8601, 0.7539], ["O", 0.6836, 0.3671, 0.9595], ["O", 0.991, 0.4939, 0.638], ["O", 0.8654, 0.4859, 0.6907], ["O", 0.147, 0.3285, 0.6375], ["O", 0.1973, 0.3831, 0.7871], ["O", 0.5398, 0.1713, 0.7413], ["O", 0.0319, 0.2015, 0.7391], ["Sc", 0.0138, 0.3235, 0.77], ["O", 0.1588, 0.6434, 0.6854], ["Sc", 0.8494, 0.834, 0.9374], ["O", 0.4973, 0.8739, 0.6872], ["O", 0.0001, 0.9963, 0.6377], ["Sc", 0.5203, 0.9671, 0.769], ["O", 0.8471, 0.1207, 0.9147], ["Sc", 0.4863, 0.0227, 0.7089], ["O", 0.8321, 0.0078, 0.6874], ["Sc", 0.966, 0.3021, 0.9402], ["Sc", 0.6676, 0.0276, 0.9378], ["O", 0.4996, 0.4802, 0.6384], ["Sc", 0.3671, 0.1491, 0.7629], ["O", 0.0806, 0.9468, 0.8544], ["Sc", 0.3042, 0.3173, 0.8103], ["O", 0.1896, 0.1081, 0.7957], ["O", 0.3679, 0.0187, 0.8467], ["Sc", 0.005, 0.1618, 0.6608], ["O", 0.5019, 0.8718, 0.9109], ["Sc", 0.8034, 0.2147, 0.8841], ["O", 0.0182, 0.9646, 0.9101], ["O", 0.3096, 0.977, 0.6861], ["O", 0.309, 0.452, 0.6975], ["Sc", 0.1532, 0.8926, 0.7169], ["O", 0.3595, 0.6973, 0.9584], ["O", 0.1563, 0.1464, 0.6832], ["Sc", 0.5243, 0.1404, 0.8203], ["Sc", 0.2093, 0.7516, 0.7677], ["Sc", 0.5239, 0.2385, 0.9355], ["O", 0.5401, 0.6356, 0.7451], ["Sc", 0.7004, 0.823, 0.7299], ["O", 0.4579, 0.53, 0.8004], ["Sc", 0.6585, 0.9843, 0.6599], ["O", 0.807, 0.1775, 0.9649], ["O", 0.6472, 0.1179, 0.8536], ["O", 0.339, 0.1797, 0.9587], ["O", 0.6821, 0.7096, 0.6955], ["O", 0.014, 0.8338, 0.6837], ["Sc", 0.0295, 0.528, 0.7188], ["Sc", 0.3519, 0.5696, 0.7687], ["Sc", 0.832, 0.3309, 0.6606], ["O", 0.2505, 0.2782, 0.85], ["O", 0.7384, 0.6218, 0.7979], ["Sc", 0.0753, 0.8464, 0.8905], ["O", 0.1274, 0.291, 0.9599], ["Sc", 0.6975, 0.3547, 0.7207], ["O", 0.2741, 0.9053, 0.9023], ["O", 0.9213, 0.1622, 0.8575], ["O", 0.8385, 0.6714, 0.9602], ["Sc", 0.0211, 0.0533, 0.7686], ["O", 0.8769, 0.3377, 0.7391], ["O", 0.6971, 0.8636, 0.827], ["O", 0.1678, 0.8297, 0.9609], ["O", 0.1663, 0.8244, 0.6376], ["O", 0.8479, 0.6788, 0.6388], ["O", 0.7347, 0.5114, 0.7473], ["Sc", 0.0734, 0.1223, 0.8709], ["O", 0.3728, 0.0052, 0.791], ["Sc", 0.5746, 0.4732, 0.7737], ["O", 0.664, 0.9859, 0.7375], ["Sc", 0.8724, 0.5226, 0.9378], ["O", 0.89, 0.3861, 0.9099], ["Sc", 0.3731, 0.3925, 0.8848], ["O", 0.6779, 0.7178, 0.9127], ["O", 0.183, 0.0639, 0.7391], ["Sc", 0.5064, 0.3254, 0.6539], ["Sc", 0.6866, 0.5706, 0.8925], ["O", 0.6775, 0.8574, 0.9582], ["O", 0.6914, 0.8472, 0.6381], ["O", 0.5356, 0.3834, 0.9081], ["O", 0.899, 0.6601, 0.9029], ["Sc", 0.9924, 0.6563, 0.6618], ["Sc", 0.4932, 0.6981, 0.9258], ["O", 0.1976, 0.2345, 0.9036], ["Sc", 0.1502, 0.1338, 0.9403], ["O", 0.829, 0.1616, 0.6382], ["Sc", 0.3324, 0.817, 0.6605], ["O", 0.6735, 0.3255, 0.637], ["O", 0.5511, 0.3709, 0.6954], ["O", 0.6473, 0.0933, 0.7977], ["O", 0.043, 0.7044, 0.7383], ["O", 0.6007, 0.1452, 0.9091], ["O", 0.6905, 0.1762, 0.6912], ["O", 0.997, 0.4846, 0.9615], ["O", 0.4954, 0.9695, 0.6365], ["O", 0.1547, 0.5466, 0.754], ["Sc", 0.84, 0.1594, 0.7162], ["O", 0.3938, 0.3466, 0.7464], ["Sc", 0.1966, 0.4862, 0.6652], ["Sc", 0.3271, 0.8518, 0.9403], ["Sc", 0.5124, 0.524, 0.7073], ["O", 0.4951, 0.0214, 0.9605], ["O", 0.3387, 0.1572, 0.6359]]}, "definitions": "The barrier for holes is the channel's valence edge less the insulator's, and that for electrons is the insulator's conduction edge less the channel's. By our own rule, the glass's valence edge passes over one filled level for every 20 anions, which in oxides usually puts it 0.2 to 0.7 eV under the highest, and with nitrogen can put it further. Its conduction edge passes over up to as many empty levels that are spread over fewer than ten atoms.", "notes_on_the_results": {"known_limit": "Against 12 measured cases on GaN and SiC, ten of this method's conduction edges were within about 0.8 eV, as often high as low. MgO's was about 3 eV too low, and that of an oxide of Al and Ti 1.5 eV too high. So a change in the barrier for electrons between insulators was no better than predicting none. "}, "run_times": ["r²SCAN and HSE06 on the channel's crystal (4 atoms): 11 s on 16 vCPUs (Intel Xeon).", "melt, quench and vibrations of the glass with PET-MAD, 6 runs (105 atoms): 959 to 2,937 s each on 4 vCPUs (AMD EPYC, Intel Xeon).", "r²SCAN relaxation of the glass in the DFT code, 6 runs (105 atoms): 75 to 466 s each on 16 vCPUs (AMD EPYC, Intel Xeon).", "levels of the glass in the DFT code, once with HSE06 and twice with dielectric-dependent PBE0, 6 runs (105 atoms): 253 to 497 s each on 16 vCPUs (AMD EPYC).", "melt and quench of the insulator on the channel with PET-MAD, 10 runs (287 atoms): 556 to 1,922 s each on 16 vCPUs (AMD EPYC, Intel Xeon).", "r²SCAN relaxation of the stack in the DFT code, 10 runs (377 atoms): 369 to 1,506 s each on 16 vCPUs (AMD EPYC, Intel Xeon)."]}